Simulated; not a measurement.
{"formula": "Cd2FeIrO6", "space_group": "P2_1/c", "property": "relaxed structure and formation energy", "method": {"name": "r²SCAN+U (U = 2.5 eV on Fe)", "program": "Our DFT code, and our DFT code for spin–orbit coupling, in r²SCAN's locally collinear form", "known_error": "On oxides and halides with a U in our tests, it missed measured formation enthalpies by 0.03 eV per atom and volumes by 1% on average. Its competing phases and elements may have used any of our builds. Put on one zero, their energies agreed within 0.13 meV per atom in nine of ten, but about one magnetic run in fifty ended in another state."}, "notes": ["A learned potential took the relaxation's first steps, and DFT finished it. No distortion of lower symmetry was looked for, except any that an order of spins or orbitals brings, so the crystal may be unstable against one.", "The values with spin–orbit coupling rest on a further run, with no atom moved and the spins started along c. All the others leave it out. In our tests on six compounds, our DFT code and VASP differed by 0.01 eV per atom on average in the coupling's effect on the formation energy.", "The hull is built from a list of measured and predicted phases of these elements, in the same method. Most of those were relaxed by a learned potential and then loosely by DFT, which in a few left the potential's cell as it was.", "The energies of the metals with a U, and of O₂, F₂ and Cl₂, each have a shift that is fitted to measured formation enthalpies.", "A label such as O1 counts that element's sites, in the structure's order.", "The formation energy is relative to hcp Cd, Fe's fitted energy, fcc Ir and O₂'s fitted energy.", "Our list of phases has no other structure of this formula, so none was compared.", "Its gap is called direct or indirect in the zone of the magnetic cell, which is twice as large as the crystal's primitive cell and folds its bands.", "Its two gaps alone don't show whether spin–orbit coupling has inverted the bands.", "The magnetic orders were compared without spin–orbit coupling, which is strong on Ir, and can change which is lowest.", "r²SCAN+U can choose the wrong magnetic order, or give one to a crystal that really has none."], "caution": "Some of these results are doubtful; see the notes after them.", "values": {"formation_energy_eV_per_atom": -1.262, "energy_above_hull_meV_per_atom": 56, "band_gap_eV": 0.1, "gap_is_direct": false, "least_direct_gap_eV": 0.24, "density_g_per_cm3": 8.42, "volume_Å3_per_atom": 11.22, "magnetic_order": "antiferromagnetic", "kind_of_order_is_decided_in_this_method": true, "net_moment_μB_per_formula_unit": 0.0, "formation_energy_with_spin_orbit_eV_per_atom": -1.275, "band_gap_with_spin_orbit_eV": 0.21, "dimensions_of_bonding": 3, "is_polar": false, "nearest_neighbours_Å": {"Ir–O": 1.93, "Fe–O": 1.99, "Cd–O": 2.23}, "neighbours": {"Cd": "8 O at 2.23 to 2.72 Å [2 more O at 3.20 to 3.22 Å]", "Fe": "6 O (2 at 1.99, 2 at 2.03 and 2 at 2.05 Å) [FeO₆ octahedron]", "Ir": "6 O (2 at 1.93 and 4 at 1.99 Å) [IrO₆ octahedron]", "O1": "1 Ir at 1.99 Å, 1 Fe at 1.99 Å (Ir–O–Fe 147°) and 3 Cd (1 at 2.25, 1 at 2.56 and 1 at 2.72 Å)", "O2": "1 Ir at 1.93 Å, 1 Fe at 2.05 Å and 3 Cd (1 at 2.28, 1 at 2.60 and 1 at 2.72 Å)", "O3": "1 Ir at 1.99 Å, 1 Fe at 2.03 Å and 2 Cd at 2.23 and 2.34 Å"}, "shortest_distances_of_other_pairs_Å": {"Cd–Fe": 3.12, "Cd–Ir": 3.14, "Cd–Cd": 3.74, "Fe–Ir": 3.81}, "lowest_mixture_of_other_formulas": [{"formula": "Cd2Ir2O7", "space_group": "Fd-3m", "share_of_atoms": 0.55, "formation_energy_eV_per_atom": -1.139, "structure_is_from": "OQMD"}, {"formula": "Fe2O3", "space_group": "R-3c", "share_of_atoms": 0.25, "formation_energy_eV_per_atom": -1.703, "structure_is_from": "the Materials Project"}, {"formula": "CdO", "space_group": "Fm-3m", "share_of_atoms": 0.2, "formation_energy_eV_per_atom": -1.331, "structure_is_from": "the Materials Project"}], "energy_above_that_mixture_meV_per_atom": 56}, "structure": {"cell": {"a": 5.357, "b": 5.431, "c": 9.353, "beta": 124.49}, "sites": [["Cd", "4e", 0.2386, 0.0455, 0.7479], ["Fe", "2a", 0, 0, 0], ["Ir", "2d", 0.5, 0, 0.5], ["O", "4e", 0.1453, 0.2012, 0.4446], ["O", "4e", 0.2605, 0.7074, 0.4488], ["O", "4e", 0.3533, 0.0377, 0.2523]], "relaxed_in": "r²SCAN+U (U = 2.5 eV on Fe)", "before_relaxation": {"source": "a calculated one from the Alexandria database", "space_group": "P2_1/c", "cell": {"a": 5.448, "b": 5.508, "c": 9.487, "beta": 124.9}, "sites": [["Cd", "4e", 0.2398, 0.0428, 0.7488], ["Fe", "2a", 0, 0, 0], ["Ir", "2d", 0.5, 0, 0.5], ["O", "4e", 0.1512, 0.1985, 0.4485], ["O", "4e", 0.2524, 0.7054, 0.447], ["O", "4e", 0.354, 0.0352, 0.2543]]}}, "notes_on_the_results": {"notes": ["Through its 8 O, Cd shares faces with 1 Fe and 1 Ir, edges with 4 Cd, 2 Fe and 2 Ir, and corners with 6 Cd, 1 Fe and 1 Ir. Through its 6 O, Fe shares faces with 2 Cd, edges with 4 Cd, and corners with 2 Cd and 6 Ir. Through its 6 O, Ir shares faces with 2 Cd, edges with 4 Cd, and corners with 2 Cd and 6 Fe.", "In its magnetic order, a distortion shifts atoms by up to 0.03 Å, which is averaged out in the structure that is given. Before that averaging, Fe has 6 O at 1.98 to 2.06 Å.", "Occupations of the d shells' natural orbitals, out of 1 for each spin, with U = 2.5 eV on Fe: Fe, majority 1.00 × 3, 0.98 × 2 and minority 0.25, 0.23, 0.13, 0.11, 0.10.", "The electrons with a U may settle in several states, and this is the lowest that a search found in this cell.", "The crystal has moments on Ir, which has no U, and in our tests on such compounds so narrow a gap in r²SCAN+U was typically a seventh of HSE06's.", "That build's U acts on slightly different orbitals, and its runs started from the ground state's moments, but not from its filling of the orbitals. The two runs' gaps are 0.21 eV with the coupling and 0.12 eV without it. The gap with the coupling is given as it stands, so its difference from the ground state's own gap includes the change of PAW data.", "With spin–orbit coupling, Ir's spin density can point many ways within each atom, and r²SCAN has no unique form for that. The run with it takes the locally collinear form, which follows the spin's direction at each point. The gap and Ir's spin can depend strongly on that choice, and on the code. The projected form, which is our DFT code's default and takes only the spin along one axis, tends to give narrower gaps, and the multicollinear form wider ones. None is known to be the most accurate. We haven't tested this form's energies or densities of states against another code."]}, "run_times": {"relaxation_and_ground_state": ["The learned potential PET-OMat, first guess at the structure, which DFT may not use (20 atoms): 11 s on 4 vCPUs (AMD EPYC).", "Our DFT code, r²SCAN+U single point, 3 runs (20 atoms): from 16 s (108 k-points, light settings) to 29 s (36 k-points, spin-polarised) on 4 vCPUs (Intel Xeon), summing to 70 s.", "Our DFT code, r²SCAN+U single point, 33 runs (spin-polarised): from 10 s (20 atoms, 108 k-points, light settings) to 6.3 min (40 atoms, 240 k-points) on 16 vCPUs, summing to 44 min.", "Our DFT code, r²SCAN+U search for the lowest filling of the orbitals (20 atoms, 12 k-points, spin-polarised, light settings): 2.0 min on 4 vCPUs (Intel Xeon).", "Our DFT code, r²SCAN+U search for the lowest filling of the orbitals (40 atoms, 8 k-points, spin-polarised, light settings): 18 s on 16 vCPUs (Intel Xeon).", "Our DFT code, r²SCAN+U relaxation, 8 runs (spin-polarised): from 54 s (20 atoms, 200 k-points, 5 steps) to 9.5 min (40 atoms, 96 k-points, 7 steps) on 16 vCPUs, summing to 30 min.", "Our DFT code, r²SCAN+U single point (20 atoms, 36 k-points, spin-polarised): 52 s on 4 vCPUs (Intel Xeon).", "Our DFT code, r²SCAN+U single point with band energies, 3 runs (40 atoms, 240 k-points, spin-polarised): from 4.8 min (bands at 44 k-points) to 7.1 min (bands at 175 k-points) on 16 vCPUs (Intel Xeon), summing to 19 min.", "Our DFT code, r²SCAN+U single point with band energies (40 atoms, 30 k-points, bands at 15 k-points, spin-polarised): 36 s on 16 vCPUs (Intel Xeon).", "Our DFT code, r²SCAN+U+SOC single point with band energies (40 atoms, 30 k-points, bands at 15 k-points, with a search for the band edges over many further k-points): 11 min on 16 vCPUs (Intel Xeon).", "Together these used 28 vCPU-hours."]}}